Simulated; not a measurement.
{"formula": "Ba2CuAgAu6", "space_group": "C2/m", "property": "relaxed structure and formation energy", "method": {"name": "r²SCAN", "program": "dft", "known_error": "On alloys and other crystals with few anions or none in our tests, it missed measured formation enthalpies by 0.05 eV per atom and volumes by 1.5% on average. Its competing phases and elements may have used any of our builds. Put on one zero, their energies agreed within 0.13 meV per atom in nine of ten, but about one magnetic run in fifty ended in another state."}, "notes": ["A learned potential took the relaxation's first steps, and DFT finished it. No distortion of lower symmetry was looked for, except any that an order of spins or orbitals brings, so the crystal may be unstable against one.", "The values with spin–orbit coupling rest on a further run, with no atom moved. All the others leave it out.", "The hull is built from a list of measured and predicted phases of these elements, in the same method. Most of those were relaxed by a learned potential and then loosely by DFT, which in a few left the potential's cell as it was.", "In our tests the cohesive energies of 22 transition metals missed by 0.4 eV per atom on average, and a compound carries its elements' errors in proportion.", "The states at the Fermi level are averaged over about 0.1 eV.", "A label such as Au1 counts that element's sites, in the structure's order.", "The formation energy is relative to bcc Ba, fcc Cu, fcc Ag and fcc Au.", "Our list of phases has no other structure of this formula, so none was compared."], "values": {"formation_energy_eV_per_atom": -0.451, "energy_above_hull_meV_per_atom": 73, "cohesive_energy_eV_per_atom": 3.59, "band_gap_eV": 0.0, "states_at_fermi_level_per_eV_per_atom": 0.32, "unenhanced_sommerfeld_coefficient_mJ_per_K2_per_mol_of_atoms": 0.75, "density_g_per_cm3": 11.03, "volume_Å3_per_atom": 24.5, "magnetic_order": "none", "formation_energy_with_spin_orbit_eV_per_atom": -0.449, "band_gap_with_spin_orbit_eV": 0.0, "states_at_fermi_level_with_spin_orbit_per_eV_per_atom": 0.3, "dimensions_of_bonding": 3, "is_polar": false, "nearest_neighbours_Å": {"Cu–Au": 2.58, "Ag–Au": 2.76, "Ba–Au": 3.27}, "neighbours": {"Ba": "11 Au at 3.27 to 3.87 Å, 2 Ag at 3.66 Å and 2 Cu at 3.79 Å", "Cu": "6 Au (4 at 2.58 and 2 at 2.63 Å)", "Ag": "6 Au (4 at 2.76 and 2 at 2.82 Å) and 4 Ba at 3.66 Å", "Au1": "1 Cu at 2.63 Å, 1 Ag at 2.82 Å, 4 Au (2 at 2.85 and 2 at 2.86 Å) and 3 Ba (2 at 3.27 and 1 at 3.70 Å) [2 more Au at 3.45 Å]", "Au2": "1 Cu at 2.58 Å, 1 Ag at 2.76 Å, 4 Au at 2.79 to 2.86 Å and 4 Ba at 3.36 to 3.87 Å"}, "lowest_mixture_of_other_formulas": [{"formula": "BaAu2", "space_group": "P6/mmm", "share_of_atoms": 0.467, "formation_energy_eV_per_atom": -0.816, "structure_is_from": "the Materials Project"}, {"formula": "BaAu5", "space_group": "P6/mmm", "share_of_atoms": 0.267, "formation_energy_eV_per_atom": -0.486, "structure_is_from": "the Materials Project"}, {"formula": "Ag3Au", "space_group": "Pm-3m", "share_of_atoms": 0.133, "formation_energy_eV_per_atom": -0.059, "structure_is_from": "the Materials Project"}, {"formula": "Cu3Au", "space_group": "Pm-3m", "share_of_atoms": 0.133, "formation_energy_eV_per_atom": -0.041, "structure_is_from": "the Materials Project"}], "energy_above_that_mixture_meV_per_atom": 73}, "structure": {"cell": {"a": 12.82, "b": 5.603, "c": 9.073, "beta": 131.24}, "sites": [["Ba", "4i", 0.2429, 0, 0.6961], ["Cu", "2a", 0, 0, 0], ["Ag", "2d", 0, 0.5, 0.5], ["Au", "4i", 0.2474, 0, 0.1082], ["Au", "8j", 0.0142, 0.2492, 0.7751]], "relaxed_in": "r²SCAN", "before_relaxation": {"source": "a calculated one from the Alexandria database", "space_group": "C2/m", "cell": {"a": 12.976, "b": 5.64, "c": 9.239, "beta": 130.98}, "sites": [["Ba", "4i", 0.2422, 0, 0.6969], ["Cu", "2a", 0, 0, 0], ["Ag", "2d", 0, 0.5, 0.5], ["Au", "4i", 0.247, 0, 0.1046], ["Au", "8j", 0.0126, 0.2487, 0.7726]]}}, "notes_on_the_results": {"notes": ["No lower state came from starting with parallel spins."]}, "run_times": {"relaxation_and_ground_state": ["The learned potential PET-MAD, first guess at the structure, which DFT may not use (10 atoms): 13 s on 4 vCPUs (Intel Xeon).", "r²SCAN single point, 2 runs (10 atoms): 12 s (160 k-points, light settings) and 15 s (45 k-points, spin-polarised) on 4 vCPUs (AMD EPYC).", "r²SCAN single point, 3 runs (10 atoms): from 10 s to 16 s (both of those: 160 k-points, spin-polarised, light settings) on 16 vCPUs (AMD EPYC), summing to 40 s.", "r²SCAN relaxation (10 atoms, 180 k-points, 5 steps): 13 s on 16 vCPUs (AMD EPYC).", "r²SCAN single point with band energies (10 atoms, 180 k-points, bands at 258 k-points): 26 s on 16 vCPUs (AMD EPYC).", "r²SCAN single point with density of states (10 atoms, 75 k-points, 600-point k-mesh for the density of states): 13 s on 16 vCPUs (Intel Xeon).", "r²SCAN+SOC single point with density of states (10 atoms, 75 k-points, 600-point k-mesh for the density of states): 49 s on 16 vCPUs (AMD EPYC).", "Together these used 40 vCPU-minutes."]}}